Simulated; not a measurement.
{"material": "Er₂Pt on Si(110)", "family": "metallic compounds on silicon and germanium", "design": {"semiconductor": "Si", "face": "(110)", "contact": "Er2Pt"}, "name": "Er₂Pt on Si(110)", "semiconductor": "Si", "semiconductor_face": "(110)", "contact": "Er2Pt", "contact_structure": "relaxed from COD 1524412", "contact_space_group": "Pnma", "spin": "none, so any magnetic order is left out", "terminating_element": null, "segregated_element": null, "method": "Periodic cells of alternating semiconductor and contact, each with two interfaces and its own orientation of the contact, which takes the strain. The learned potential PET-MAD chose each cell's endings and arrangement. Our DFT code then relaxed all but the semiconductor's middle in r²SCAN (PAW, 480 eV). A barrier joins r²SCAN's Fermi level to the bulk's HSE06 band edges through the electrostatic potential in that middle, with spin–orbit coupling in the valence edge. It and the interface energy are means of the cell's two interfaces. The interface energy is against the bulk semiconductor and the strained contact, whose strain energy is the learned potential's, at the chemical potentials given, which are in the middle of any range that is left free, and against the pure element for any added atoms. That with no reservoir has each cell at the potentials that favour it least, of those that the two crystals allow. A relaxation has settled once its forces are under 0.12 eV/Å and the next step promises under 0.03 eV, or once they are under 0.35 eV/Å and two steps have gained under 0.03 eV.", "check_against_measurements": {"summary": "This method failed its comparison with measurements on such contacts. Against published barriers of 12 compound contacts on Si and Ge, half of them sputtered nitrides and most with one reading, it was 0.30 eV off (root mean square). The difference between two contacts was 0.36 eV off, which is worse than the 0.26 eV of predicting none, and had the right sign in only 7 of 18 pairs that differ by 0.2 eV or more. Three of the nitrides, including the worst miss, had an amorphous layer at the interface, which the calculation lacks, but it fails without them too. SiGe and interface energies are unchecked. So these values are this method's, and aren't known to be a real contact's.", "properties": {}}, "known_limit": "Where our DFT code holds a lanthanide's 4f shell in the core, it uses pslibrary's PAW files with an added f projector. That projector was set by agreement with VASP, so a repeat in VASP isn't wholly independent.", "notes": ["the 4f electrons of Er are held in the core, as for a trivalent atom", "every interface is clean and at 0 K; the search lets the outer 3 to 4 Å of each crystal mix, which for a reactive metal can take up most or all of the contact, as that may be only 11 Å thick", "the search is short and can miss the lowest arrangement, and the barriers have no image lowering or band bending", "the k-mesh is shifted to leave out the zone's centre, so states at a band's very edge aren't sampled; a negative barrier means that the Fermi level lies in the band, and its size is rough", "VASP supplied the band edges' small steps from the k-mesh to the true extrema, and the spin–orbit shift", "the learned potential was given Y in place of Er"], "caution": "Some of these results are doubtful; see the notes after them.", "electron_barrier_eV": 0.43, "hole_barrier_eV": 0.69, "hse06_band_gap_eV": 1.12, "interface_energy_J_per_m2": 0.09, "interface_energy_with_no_reservoir_J_per_m2": 0.35, "values_are": "means over the cells", "cells_without_a_result": 0, "barrier_standard_error_eV": 0.1, "barrier_standard_error_is": "from the 0.14 eV by which such a contact's cells usually scatter", "chemical_potentials_against_the_elements_eV": {"Si": 0.0, "Er": -0.82, "Pt": -1.63}, "cells": [{"contact_face": "(011)", "contact_strains_percent": [-4.5, -5.2], "area_angstrom2": 62.8, "formula": "Er27Pt12Si75", "electron_barrier_eV": 0.45, "hole_barrier_eV": 0.67, "interface_energy_J_per_m2": 0.01, "rough_electron_barriers_at_the_semiconductors_upper_and_lower_faces_from_the_field_in_its_middle_eV": [0.59, 0.31], "depth_of_the_deepest_atom_whose_bonding_differs_from_the_bulks_angstrom": 3.9, "k_mesh": [4, 4, 1], "largest_force_eV_per_angstrom": 0.067, "relaxation_settled": true, "thickest_mixed_layer_angstrom": 3.0, "contact_atoms": 39, "contact_atoms_over_3.6_angstrom_from_the_semiconductors": 16, "structure_from_the_learned_potential": {"lattice_angstrom": [[3.846, 5.44, 0.0], [-7.693, 5.44, 0.0], [4.732, -0.109, 39.296]], "species": ["Er", "Er", "Pt", "Er", "Pt", "Er", "Er", "Er", "Si", "Si", "Er", "Er", "Si", "Er", "Si", "Er", "Si", "Si", "Si", "Si", "Si", "Si", "Si", "Si", "Si", "Si", "Si", "Si", "Si", "Si", "Si", "Si", "Si", "Si", "Si", "Si", "Si", "Si", "Si", "Si", "Si", "Si", "Si", "Si", "Si", "Si", "Si", "Si", "Si", "Si", "Si", "Si", "Si", "Si", "Si", "Si", "Si", "Si", "Si", "Si", "Si", "Si", "Si", "Si", "Si", "Si", "Si", "Si", "Si", "Si", "Si", "Si", "Si", "Si", "Si", "Si", "Si", "Si", "Si", "Si", "Si", "Er", "Si", "Er", "Si", "Si", "Er", "Pt", "Pt", "Si", "Er", "Si", "Si", "Er", "Pt", "Pt", "Er", "Er", "Er", "Er", "Pt", "Pt", "Er", "Er", "Er", "Er", "Pt", "Pt", "Er", "Er", "Er", "Er", "Pt", "Pt"], "cartesian_positions_angstrom": [[-5.764, 4.021, -16.28], [-1.018, 2.056, -16.108], [-3.674, 2.609, -15.29], [-2.284, 5.129, -15.246], [-7.161, 5.722, -14.425], [-5.273, 7.88, -14.894], [-2.026, 7.649, -13.1], [1.005, 5.556, -13.82], [-4.163, 9.753, -12.702], [-3.008, 2.94, -12.957], [-4.759, 5.324, -12.35], [-0.161, 2.105, -12.065], [-1.591, 4.778, -12.496], [-3.736, 8.439, -10.16], [-2.135, 6.071, -10.59], [-3.609, 2.288, -10.16], [-0.179, 4.606, -10.172], [2.049, 5.246, -10.966], [-6.038, 6.744, -9.736], [-4.145, 5.235, -9.548], [-0.604, 0.668, -9.115], [-1.925, 8.184, -7.804], [-1.795, 2.538, -7.749], [-0.008, 4.069, -7.806], [1.911, 2.712, -7.758], [-3.809, 4.024, -7.595], [-3.906, 9.655, -7.616], [-1.923, 6.846, -5.824], [-5.742, 6.806, -5.802], [-1.952, 1.352, -5.736], [-3.804, 5.454, -5.747], [-0.006, 0.05, -5.692], [-0.023, 5.427, -5.83], [-3.846, 4.08, -3.846], [-3.846, 9.519, -3.846], [0.0, 4.08, -3.846], [-1.923, 8.159, -3.846], [1.923, 2.72, -3.846], [-1.923, 2.72, -3.846], [-1.923, 6.8, -1.923], [-5.77, 6.8, -1.923], [-1.923, 1.36, -1.923], [-3.846, 5.44, -1.923], [0.0, 0.0, -1.923], [0.0, 5.44, -1.923], [-3.846, 4.08, 0.0], [-3.846, 9.519, 0.0], [0.0, 4.08, 0.0], [-1.923, 8.159, 0.0], [1.923, 2.72, 0.0], [-1.923, 2.72, 0.0], [-1.923, 6.8, 1.923], [-5.77, 6.8, 1.923], [-1.923, 1.36, 1.923], [-3.846, 5.44, 1.923], [0.0, 0.0, 1.923], [0.0, 5.44, 1.923], [-3.846, 4.08, 3.846], [-3.846, 9.519, 3.846], [0.0, 4.08, 3.846], [-1.923, 8.159, 3.846], [1.923, 2.72, 3.846], [-1.923, 2.72, 3.846], [-1.918, 6.797, 5.758], [-5.777, 6.801, 5.769], [-1.928, 1.357, 5.781], [-3.848, 5.458, 5.738], [-0.007, -0.007, 5.782], [-0.003, 5.423, 5.809], [-3.856, 4.069, 7.625], [-1.949, 8.185, 7.66], [-1.936, 2.714, 7.715], [0.005, 4.025, 7.741], [-3.88, 9.528, 7.721], [-5.772, 8.121, 7.716], [-3.804, 5.497, 9.447], [-1.883, 6.788, 9.537], [-1.92, 1.371, 9.65], [0.028, 5.426, 9.658], [-3.843, 10.845, 9.696], [-5.742, 6.821, 9.681], [-5.003, 3.598, 11.2], [-4.311, 9.544, 11.648], [0.461, 2.922, 11.756], [-2.465, 1.985, 11.884], [-0.596, 5.753, 12.064], [-3.611, 6.804, 11.975], [-2.343, 4.048, 12.959], [-2.802, 9.429, 13.629], [-6.204, 6.461, 13.631], [2.369, 5.577, 13.932], [-4.366, 4.938, 13.972], [-0.373, 4.567, 14.301], [-0.802, 7.486, 14.51], [0.783, 2.681, 15.281], [-2.564, 5.435, 15.495], [-4.173, 7.82, 15.531], [-1.808, 2.847, 16.307], [0.345, 5.41, 17.09], [-6.053, 5.073, 16.337], [-0.567, 8.314, 17.771], [3.069, 5.482, 18.21], [-3.062, 5.445, 18.274], [1.076, 2.268, 18.252], [-2.843, 9.093, 19.43], [-2.288, 2.111, 19.59], [-4.526, 6.938, 20.276], [-0.662, 4.284, 19.607], [1.848, 4.334, 20.825], [-3.984, 4.44, 21.554], [-1.287, 6.632, 21.103], [0.571, 1.153, 21.557], [-2.584, 9.637, 22.794], [1.249, 6.953, 22.311]]}, "structure_relaxed_in_r2scan": {"lattice_angstrom": [[3.846, 5.44, 0.0], [-7.693, 5.44, 0.0], [4.751, -0.113, 38.854]], "species": ["Er", "Er", "Pt", "Er", "Pt", "Er", "Er", "Er", "Si", "Si", "Er", "Er", "Si", "Er", "Si", "Er", "Si", "Si", "Si", "Si", "Si", "Si", "Si", "Si", "Si", "Si", "Si", "Si", "Si", "Si", "Si", "Si", "Si", "Si", "Si", "Si", "Si", "Si", "Si", "Si", "Si", "Si", "Si", "Si", "Si", "Si", "Si", "Si", "Si", "Si", "Si", "Si", "Si", "Si", "Si", "Si", "Si", "Si", "Si", "Si", "Si", "Si", "Si", "Si", "Si", "Si", "Si", "Si", "Si", "Si", "Si", "Si", "Si", "Si", "Si", "Si", "Si", "Si", "Si", "Si", "Si", "Er", "Si", "Er", "Si", "Si", "Er", "Pt", "Pt", "Si", "Er", "Si", "Si", "Er", "Pt", "Pt", "Er", "Er", "Er", "Er", "Pt", "Pt", "Er", "Er", "Er", "Er", "Pt", "Pt", "Er", "Er", "Er", "Er", "Pt", "Pt"], "cartesian_positions_angstrom": [[-5.713, 3.998, -16.234], [-1.042, 2.099, -15.928], [-3.691, 2.595, -15.154], [-2.251, 5.116, -15.157], [-7.171, 5.722, -14.457], [-5.326, 7.897, -14.774], [-2.022, 7.672, -13.048], [0.976, 5.547, -13.751], [-4.103, 9.801, -12.672], [-3.028, 2.964, -12.863], [-4.786, 5.343, -12.322], [-0.201, 2.147, -12.063], [-1.627, 4.812, -12.461], [-3.768, 8.472, -10.149], [-2.147, 6.119, -10.57], [-3.675, 2.329, -10.105], [-0.158, 4.629, -10.146], [2.046, 5.295, -10.964], [-6.035, 6.776, -9.764], [-4.142, 5.247, -9.576], [-0.581, 0.664, -9.114], [-1.924, 8.174, -7.81], [-1.795, 2.52, -7.756], [-0.011, 4.068, -7.794], [1.905, 2.71, -7.762], [-3.816, 4.026, -7.614], [-3.878, 9.639, -7.613], [-1.922, 6.855, -5.83], [-5.74, 6.805, -5.809], [-1.956, 1.346, -5.742], [-3.799, 5.448, -5.75], [-0.006, 0.049, -5.691], [-0.029, 5.427, -5.82], [-3.846, 4.08, -3.846], [-3.846, 9.519, -3.846], [0.0, 4.08, -3.846], [-1.923, 8.159, -3.846], [1.923, 2.72, -3.846], [-1.923, 2.72, -3.846], [-1.923, 6.8, -1.923], [-5.77, 6.8, -1.923], [-1.923, 1.36, -1.923], [-3.846, 5.44, -1.923], [0.0, 0.0, -1.923], [0.0, 5.44, -1.923], [-3.846, 4.08, 0.0], [-3.846, 9.519, 0.0], [0.0, 4.08, 0.0], [-1.923, 8.159, 0.0], [1.923, 2.72, 0.0], [-1.923, 2.72, 0.0], [-1.923, 6.8, 1.923], [-5.77, 6.8, 1.923], [-1.923, 1.36, 1.923], [-3.846, 5.44, 1.923], [0.0, 0.0, 1.923], [0.0, 5.44, 1.923], [-3.846, 4.08, 3.846], [-3.846, 9.519, 3.846], [0.0, 4.08, 3.846], [-1.923, 8.159, 3.846], [1.923, 2.72, 3.846], [-1.923, 2.72, 3.846], [-1.925, 6.805, 5.766], [-5.785, 6.807, 5.783], [-1.928, 1.366, 5.792], [-3.856, 5.46, 5.745], [-0.014, -0.006, 5.79], [-0.005, 5.435, 5.804], [-3.864, 4.087, 7.641], [-1.954, 8.197, 7.667], [-1.949, 2.723, 7.734], [-0.009, 4.035, 7.728], [-3.886, 9.542, 7.745], [-5.783, 8.131, 7.735], [-3.831, 5.487, 9.502], [-1.907, 6.81, 9.565], [-1.91, 1.382, 9.678], [0.034, 5.457, 9.624], [-3.815, 10.865, 9.724], [-5.745, 6.859, 9.718], [-4.963, 3.581, 11.276], [-4.303, 9.567, 11.659], [0.54, 2.956, 11.802], [-2.424, 2.021, 11.952], [-0.617, 5.788, 11.977], [-3.621, 6.84, 12.002], [-2.261, 4.169, 12.904], [-2.801, 9.327, 13.671], [-6.157, 6.368, 13.572], [2.432, 5.57, 13.932], [-4.342, 4.896, 13.98], [-0.26, 4.549, 14.295], [-0.822, 7.409, 14.504], [0.767, 2.587, 15.212], [-2.551, 5.407, 15.498], [-4.188, 7.752, 15.591], [-1.804, 2.837, 16.253], [0.328, 5.441, 17.05], [-6.106, 5.017, 16.285], [-0.555, 8.215, 17.848], [3.093, 5.494, 18.11], [-3.139, 5.311, 18.215], [1.041, 2.241, 18.135], [-2.871, 9.058, 19.375], [-2.212, 2.138, 19.502], [-4.468, 6.956, 20.107], [-0.657, 4.286, 19.487], [1.876, 4.36, 20.557], [-3.941, 4.487, 21.458], [-1.243, 6.681, 20.861], [0.648, 1.107, 21.319], [-2.563, 9.571, 22.461], [1.274, 6.973, 22.112]]}}, {"contact_face": "(001)", "contact_strains_percent": [-0.0, -5.2], "area_angstrom2": 62.8, "formula": "Er34Pt18Si76", "electron_barrier_eV": 0.4, "hole_barrier_eV": 0.72, "interface_energy_J_per_m2": 0.17, "rough_electron_barriers_at_the_semiconductors_upper_and_lower_faces_from_the_field_in_its_middle_eV": [0.26, 0.54], "k_mesh": [4, 4, 1], "largest_force_eV_per_angstrom": 0.057, "relaxation_settled": true, "thickest_mixed_layer_angstrom": 2.5, "contact_atoms": 52, "contact_atoms_over_3.6_angstrom_from_the_semiconductors": 31, "structure_from_the_learned_potential": {"lattice_angstrom": [[3.846, 5.44, 0.0], [-7.693, 5.44, 0.0], [1.535, -4.682, 43.97]], "species": ["Er", "Er", "Pt", "Pt", "Er", "Er", "Pt", "Er", "Er", "Pt", "Si", "Si", "Er", "Pt", "Si", "Si", "Er", "Er", "Si", "Si", "Si", "Si", "Si", "Si", "Si", "Si", "Si", "Si", "Si", "Si", "Si", "Si", "Si", "Si", "Si", "Si", "Si", "Si", "Si", "Si", "Si", "Si", "Si", "Si", "Si", "Si", "Si", "Si", "Si", "Si", "Si", "Si", "Si", "Si", "Si", "Si", "Si", "Si", "Si", "Si", "Si", "Si", "Si", "Si", "Si", "Si", "Si", "Si", "Si", "Si", "Si", "Si", "Si", "Si", "Si", "Si", "Si", "Si", "Si", "Si", "Si", "Si", "Si", "Si", "Si", "Er", "Si", "Si", "Si", "Pt", "Er", "Er", "Si", "Si", "Er", "Pt", "Er", "Pt", "Er", "Er", "Pt", "Pt", "Er", "Er", "Er", "Er", "Pt", "Pt", "Er", "Er", "Er", "Er", "Pt", "Pt", "Er", "Er", "Er", "Er", "Pt", "Pt", "Er", "Er", "Er", "Er", "Pt", "Pt", "Er", "Er"], "cartesian_positions_angstrom": [[0.661, 2.615, -16.824], [-2.417, 4.765, -16.624], [-2.065, 2.002, -16.412], [-5.595, 5.076, -16.343], [-3.766, 7.624, -16.078], [0.384, 5.661, -14.599], [2.105, 3.507, -14.605], [0.062, 0.192, -14.424], [-4.575, 3.587, -14.221], [-2.213, 6.438, -14.084], [-1.753, 2.634, -14.082], [0.371, 2.823, -13.098], [-4.661, 6.838, -12.527], [0.714, 7.426, -12.036], [-2.898, 9.72, -11.867], [-1.77, 7.498, -11.802], [-1.63, 4.531, -11.779], [1.889, 4.498, -11.42], [-4.387, 4.103, -11.349], [-2.013, 1.482, -9.852], [-7.53, 5.59, -9.744], [-5.698, 7.082, -9.727], [-1.916, 6.689, -9.571], [0.03, 5.371, -9.491], [-3.945, 5.466, -9.476], [-1.911, 2.691, -7.778], [-3.819, 9.629, -7.78], [-1.965, 8.167, -7.718], [-5.723, 8.23, -7.683], [-3.863, 4.027, -7.642], [0.001, 4.056, -7.595], [-1.94, 6.802, -5.78], [-5.742, 6.819, -5.782], [-1.923, 1.36, -5.803], [-3.849, 5.428, -5.754], [0.022, 0.021, -5.788], [-0.01, 5.454, -5.736], [-3.846, 4.08, -3.846], [-3.846, 9.519, -3.846], [0.0, 4.08, -3.846], [-1.923, 8.159, -3.846], [1.923, 2.72, -3.846], [-1.923, 2.72, -3.846], [-1.923, 6.8, -1.923], [-5.77, 6.8, -1.923], [-1.923, 1.36, -1.923], [-3.846, 5.44, -1.923], [0.0, 0.0, -1.923], [0.0, 5.44, -1.923], [-3.846, 4.08, 0.0], [-3.846, 9.519, 0.0], [0.0, 4.08, 0.0], [-1.923, 8.159, 0.0], [1.923, 2.72, 0.0], [-1.923, 2.72, 0.0], [-1.923, 6.8, 1.923], [-5.77, 6.8, 1.923], [-1.923, 1.36, 1.923], [-3.846, 5.44, 1.923], [0.0, 0.0, 1.923], [0.0, 5.44, 1.923], [-3.846, 4.08, 3.846], [-3.846, 9.519, 3.846], [0.0, 4.08, 3.846], [-1.923, 8.159, 3.846], [1.923, 2.72, 3.846], [-1.923, 2.72, 3.846], [-1.92, 6.781, 5.775], [-5.768, 6.814, 5.758], [-1.936, 1.355, 5.79], [-3.855, 5.44, 5.764], [0.006, 0.024, 5.74], [-0.008, 5.419, 5.799], [-3.825, 9.51, 7.613], [-1.961, 2.69, 7.749], [1.939, 2.756, 7.66], [-3.852, 4.061, 7.669], [-1.924, 8.148, 7.698], [-0.035, 4.056, 7.752], [1.852, 6.611, 9.574], [-7.611, 5.487, 9.444], [-5.717, 6.894, 9.583], [-3.872, 5.436, 9.575], [-1.971, 6.886, 9.696], [-0.08, 5.342, 9.762], [-0.149, 2.633, 11.143], [-4.222, 4.167, 11.526], [-3.877, 10.234, 11.674], [-2.323, 8.356, 11.738], [1.363, 5.552, 11.974], [-1.733, 5.418, 12.212], [-4.88, 7.271, 12.456], [-2.785, 2.484, 12.552], [0.957, 3.771, 13.711], [-0.382, 0.847, 14.18], [-2.494, 7.228, 14.206], [-4.816, 4.154, 14.31], [-1.442, 3.56, 14.302], [0.157, 6.374, 14.944], [-4.383, 8.384, 15.84], [-6.19, 5.852, 16.241], [-2.535, 2.704, 16.716], [0.25, 3.383, 16.705], [-2.73, 5.542, 16.624], [-1.311, 8.564, 17.832], [2.619, 5.831, 17.9], [-4.123, 8.608, 18.779], [-0.334, 5.812, 18.518], [-5.678, 6.355, 18.86], [-1.948, 3.555, 19.257], [-2.61, 6.646, 20.369], [1.211, 3.919, 20.368], [-4.324, 4.339, 20.559], [-0.379, 1.578, 20.578], [-3.277, 9.826, 21.213], [0.537, 7.008, 21.341], [-5.235, 7.019, 22.541], [-1.347, 4.37, 22.683], [-2.342, 6.996, 23.359], [1.467, 4.311, 23.346], [-4.575, 3.889, 23.506], [-0.718, 1.176, 23.544], [-3.895, 8.933, 24.722], [0.031, 6.319, 25.01], [-6.144, 5.742, 25.202], [-2.2, 3.181, 25.048], [-3.316, 5.834, 26.102], [0.725, 3.047, 26.093]]}, "structure_relaxed_in_r2scan": {"lattice_angstrom": [[3.846, 5.44, 0.0], [-7.693, 5.44, 0.0], [1.551, -4.683, 43.592]], "species": ["Er", "Er", "Pt", "Pt", "Er", "Er", "Pt", "Er", "Er", "Pt", "Si", "Si", "Er", "Pt", "Si", "Si", "Er", "Er", "Si", "Si", "Si", "Si", "Si", "Si", "Si", "Si", "Si", "Si", "Si", "Si", "Si", "Si", "Si", "Si", "Si", "Si", "Si", "Si", "Si", "Si", "Si", "Si", "Si", "Si", "Si", "Si", "Si", "Si", "Si", "Si", "Si", "Si", "Si", "Si", "Si", "Si", "Si", "Si", "Si", "Si", "Si", "Si", "Si", "Si", "Si", "Si", "Si", "Si", "Si", "Si", "Si", "Si", "Si", "Si", "Si", "Si", "Si", "Si", "Si", "Si", "Si", "Si", "Si", "Si", "Si", "Er", "Si", "Si", "Si", "Pt", "Er", "Er", "Si", "Si", "Er", "Pt", "Er", "Pt", "Er", "Er", "Pt", "Pt", "Er", "Er", "Er", "Er", "Pt", "Pt", "Er", "Er", "Er", "Er", "Pt", "Pt", "Er", "Er", "Er", "Er", "Pt", "Pt", "Er", "Er", "Er", "Er", "Pt", "Pt", "Er", "Er"], "cartesian_positions_angstrom": [[0.662, 2.579, -16.742], [-2.42, 4.802, -16.582], [-2.075, 2.078, -16.264], [-5.562, 5.109, -16.233], [-3.807, 7.576, -15.916], [0.39, 5.635, -14.685], [2.083, 3.532, -14.564], [0.099, 0.142, -14.378], [-4.479, 3.574, -14.217], [-2.127, 6.477, -14.067], [-1.739, 2.4, -13.873], [0.378, 2.779, -13.031], [-4.708, 6.842, -12.479], [0.648, 7.409, -11.97], [-2.895, 9.791, -11.825], [-1.847, 7.541, -11.842], [-1.619, 4.58, -11.83], [1.899, 4.595, -11.495], [-4.363, 4.122, -11.383], [-2.024, 1.482, -9.83], [-7.555, 5.619, -9.715], [-5.708, 7.111, -9.734], [-1.918, 6.676, -9.595], [0.031, 5.342, -9.525], [-3.964, 5.472, -9.489], [-1.92, 2.672, -7.762], [-3.818, 9.63, -7.77], [-1.965, 8.155, -7.727], [-5.728, 8.24, -7.684], [-3.864, 4.022, -7.656], [-0.02, 4.048, -7.605], [-1.944, 6.797, -5.784], [-5.744, 6.826, -5.787], [-1.928, 1.354, -5.795], [-3.856, 5.422, -5.762], [0.022, 0.023, -5.784], [-0.014, 5.443, -5.742], [-3.846, 4.08, -3.846], [-3.846, 9.519, -3.846], [0.0, 4.08, -3.846], [-1.923, 8.159, -3.846], [1.923, 2.72, -3.846], [-1.923, 2.72, -3.846], [-1.923, 6.8, -1.923], [-5.77, 6.8, -1.923], [-1.923, 1.36, -1.923], [-3.846, 5.44, -1.923], [0.0, 0.0, -1.923], [0.0, 5.44, -1.923], [-3.846, 4.08, 0.0], [-3.846, 9.519, 0.0], [0.0, 4.08, 0.0], [-1.923, 8.159, 0.0], [1.923, 2.72, 0.0], [-1.923, 2.72, 0.0], [-1.923, 6.8, 1.923], [-5.77, 6.8, 1.923], [-1.923, 1.36, 1.923], [-3.846, 5.44, 1.923], [0.0, 0.0, 1.923], [0.0, 5.44, 1.923], [-3.846, 4.08, 3.846], [-3.846, 9.519, 3.846], [0.0, 4.08, 3.846], [-1.923, 8.159, 3.846], [1.923, 2.72, 3.846], [-1.923, 2.72, 3.846], [-1.925, 6.789, 5.788], [-5.778, 6.83, 5.782], [-1.943, 1.359, 5.789], [-3.864, 5.445, 5.771], [-0.0, 0.021, 5.757], [-0.014, 5.415, 5.811], [-3.841, 9.534, 7.662], [-1.959, 2.696, 7.74], [1.921, 2.766, 7.707], [-3.855, 4.067, 7.681], [-1.938, 8.157, 7.723], [-0.048, 4.091, 7.791], [1.869, 6.698, 9.624], [-7.63, 5.503, 9.52], [-5.701, 6.888, 9.636], [-3.867, 5.415, 9.604], [-1.972, 6.894, 9.738], [-0.055, 5.355, 9.837], [-0.098, 2.649, 11.18], [-4.23, 4.151, 11.561], [-3.902, 10.204, 11.741], [-2.334, 8.33, 11.793], [1.399, 5.632, 12.065], [-1.742, 5.407, 12.231], [-4.884, 7.204, 12.502], [-2.721, 2.529, 12.598], [1.055, 3.775, 13.697], [-0.335, 0.883, 14.208], [-2.444, 7.24, 14.189], [-4.747, 4.121, 14.349], [-1.323, 3.627, 14.3], [0.161, 6.333, 14.933], [-4.368, 8.368, 15.767], [-6.14, 5.933, 16.178], [-2.522, 2.71, 16.636], [0.285, 3.329, 16.675], [-2.702, 5.51, 16.534], [-1.287, 8.479, 17.823], [2.615, 5.836, 17.87], [-4.142, 8.566, 18.65], [-0.367, 5.738, 18.593], [-5.654, 6.316, 18.789], [-1.958, 3.518, 19.166], [-2.653, 6.604, 20.246], [1.209, 3.854, 20.219], [-4.302, 4.304, 20.495], [-0.361, 1.578, 20.514], [-3.26, 9.809, 21.04], [0.533, 6.997, 21.196], [-5.239, 7.026, 22.44], [-1.326, 4.361, 22.555], [-2.327, 7.018, 23.16], [1.485, 4.331, 23.148], [-4.564, 3.87, 23.376], [-0.728, 1.149, 23.406], [-3.884, 8.936, 24.52], [0.037, 6.339, 24.77], [-6.15, 5.727, 25.036], [-2.199, 3.143, 24.883], [-3.293, 5.819, 25.863], [0.715, 3.097, 25.822]]}}], "notes_on_the_results": {"notes": ["in all of its cells the two crystals have mixed, so the interface isn't abrupt: the barrier there is that of the mixed layer found, and not of the contact's own crystal and face, and the interface energy includes the heat of that reaction, as far as this thin cell and short search let it go", "the search could add or remove atoms at the chemical potentials given, as if from a reservoir, and the interface energy includes what that gained; had the two crystals been their only source, with pure elements left over, the same cells would give 0.35 J/m², or less if those elements reacted in turn"]}, "run_times": ["structure search with the learned potential PET-MAD, 2 runs (114 to 128 atoms): 579 to 605 s each on 16 vCPUs (AMD EPYC).", "r²SCAN relaxation in our DFT code, 2 runs (114 to 128 atoms): 82 to 115 s each on 16 vCPUs (AMD EPYC).", "r²SCAN single point in our DFT code (114 atoms): 305 s on 16 vCPUs (AMD EPYC).", "r²SCAN single point in our DFT code (128 atoms): 143 s on 16 vCPUs (AMD EPYC)."]}